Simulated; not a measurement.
{"formula": "Ca3SiN3F", "space_group": "C2/c", "property": "electric field gradients and quadrupole couplings", "method": {"name": "r²SCAN", "program": "dft", "known_error": "In our tests on 74 crystals, 83 quadrupole couplings of various elements lay typically 10% from the measured ones, and within 25% four times in five, though small ones can be far off."}, "notes": ["The gradients are for atoms at rest. Vzz is the tensor's principal value of largest size. A coupling is the size of eQVzz/h, for the isotope's tabulated quadrupole moment Q (Stone, IAEA, INDC(NDS)-0833, 2021). A site's number counts its element's sites in the structure's order.", "The remaining notes are on the crystal's structure and ground state.", "The gap in r²SCAN is typically 20 to 30% too narrow, by our tests."], "caution": "Some of these results are doubtful; see the notes after them.", "values": {"sites": {"Ca1": {"Vzz_1e21_V_per_m2": 4.68, "asymmetry": 0.74, "isotope": "43Ca", "quadrupole_coupling_size_MHz": 4.61, "highest_NQR_line_MHz": 0.931}, "Ca2": {"Vzz_1e21_V_per_m2": -3.06, "asymmetry": 0.12, "isotope": "43Ca", "quadrupole_coupling_size_MHz": 3.02, "highest_NQR_line_MHz": 0.647}, "Ca3": {"Vzz_1e21_V_per_m2": 8.0, "asymmetry": 0.7, "isotope": "43Ca", "quadrupole_coupling_size_MHz": 7.89, "highest_NQR_line_MHz": 1.6}, "Si": {"Vzz_1e21_V_per_m2": 1.78, "asymmetry": 0.35}, "N1": {"Vzz_1e21_V_per_m2": -2.31, "asymmetry": 0.26, "Vzz_axis": "at 75° to its shortest bond (to Si)", "isotope": "14N", "quadrupole_coupling_size_MHz": 1.14, "highest_NQR_line_MHz": 0.931}, "N2": {"Vzz_1e21_V_per_m2": 1.26, "asymmetry": 0.46, "Vzz_axis": "at 32° to its shortest bond (to Si)", "isotope": "14N", "quadrupole_coupling_size_MHz": 0.625, "highest_NQR_line_MHz": 0.541}, "N3": {"Vzz_1e21_V_per_m2": 1.46, "asymmetry": 0.93, "Vzz_axis": "at 48° to its shortest bond (to Si)", "isotope": "14N", "quadrupole_coupling_size_MHz": 0.721, "highest_NQR_line_MHz": 0.708}, "N4": {"Vzz_1e21_V_per_m2": -1.95, "asymmetry": 0.5, "Vzz_axis": "at 70° to its shortest bond (to Si)", "isotope": "14N", "quadrupole_coupling_size_MHz": 0.962, "highest_NQR_line_MHz": 0.842}, "F": {"Vzz_1e21_V_per_m2": -1.3, "asymmetry": 0.26}}}, "structure": {"cell": {"a": 5.193, "b": 10.361, "c": 16.271, "beta": 91.38}, "sites": [["Ca", "8f", 0.2343, 0.0131, 0.312], ["Ca", "8f", 0.2355, 0.311, 0.8725], ["Ca", "8f", 0.2433, 0.3954, 0.4757], ["Si", "8f", 0.2357, 0.305, 0.3107], ["N", "4e", 0, 0.23, 0.25], ["N", "4e", 0, 0.7963, 0.25], ["N", "8f", 0.1957, 0.4681, 0.3362], ["N", "8f", 0.2374, 0.293, 0.6023], ["F", "8f", 0.2342, 0.1055, 0.9735]], "relaxed_in": "r²SCAN", "starting_structure": "a guess, made by putting other elements into another crystal's structure, and relaxing or resizing it with learned potentials"}, "ground_state": {"method": "r²SCAN", "program": "dft", "energy_above_hull_meV_per_atom": 0, "magnetic_order": "none"}, "notes_on_the_results": {"notes": ["By Löwdin's projections, N1's p orbital along the axis of Vzz holds 1.58 electrons, and the two across it 1.48 each on average; N3's p orbital along the axis of Vzz holds 1.45 electrons, and the two across it 1.50 each on average; N4's p orbital along the axis of Vzz holds 1.53 electrons, and the two across it 1.47 each on average. These counts move charge from anions to cations, so they compare only between sites with like neighbours, and to about 0.03 electron. In our tests an imbalance of under 0.2 electron followed the gradient poorly.", "Where the asymmetry is near 1, Vzz's sign and axis say little."]}, "run_times": {"this_property": ["r²SCAN single point with electric field gradients (32 atoms, 96 k-points): 12 s on 16 vCPUs (AMD EPYC).", "r²SCAN single point (32 atoms, 96 k-points): 17 s on 16 vCPUs (AMD EPYC).", "Together these used 7.7 vCPU-minutes."]}}